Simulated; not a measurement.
{"what": "Decomposition of Al(C2H5)2(EtCp) in the gas", "formula": "AlC11H19", "abbreviations": {"EtCp": "ethylcyclopentadienyl, C7H9"}, "about": "The first step by which one uncharged molecule falls into two, in the gas, which competes with atomic layer deposition. Routes of several steps, chains of radicals, reactions between molecules and those on surfaces weren't searched, and any of them can be far faster. The molecule is a precursor, a co-reactant or a possible by-product of a cycle that deposits a conductor, and may never have been made. Formulas show which atoms are joined, and no multiple bonds.", "method": {"program": "The DFT code, in Gaussian basis sets, with all electrons and scalar relativity (X2C), but for the values that are marked as in plane waves.", "search": "The learned potential OrbMol-v2 searched each species' shapes, conformers and spins. It also ranked the breaking of every bond outside a ring, and the usual eliminations, in which an atom or group moves through a ring of up to six to another that then leaves. It sought the saddles of up to six with low products. DFT followed the loss of each ligand from a metal, and what the potential found likeliest of the rest. Retro-ene steps, those that break two bonds of a ring, and most within one alkyl group weren't searched.", "structures": "The lowest few forms of each low spin, and the saddles, were relaxed in PBE0-D3(BJ), which also gave the harmonic vibrations. That used x2c-TZVPPall on C and H, and the energies' basis on other atoms.", "energies": "Single points on those structures, each with a search for lower electronic states, in x2c-TZVPPall (quadruple zeta from K on) with added diffuse functions, and with no counterpoise correction. Open shells are unrestricted, and so is a singlet where that lowers it. Each species has the spin that is lowest in ωB97M-V, which is the main method, and a saddle has the molecule's. ωB97M(2) is a double hybrid, which can fail badly for a partly filled d shell.", "CCSD(T)": "On restricted Hartree–Fock orbitals, in x2c-TZVPPall, plus MP2's change on going to x2c-QZVPPall with added diffuse functions. Hf to Hg instead have cc-pwCVTZ-PP and cc-pwCVQZ-PP, with core potentials. The valence is correlated, with any shells just under it. It isn't extrapolated to a complete basis.", "plane_waves": "Four functionals that are used on metals' surfaces are shown for comparison, and enter no rate. They are PAW single points on the same structures and spins, with 10 Å or more between periodic images, and cutoffs centred on 510 or 570 eV. RPBE has no dispersion, and optB88-vdW is close kin to rev-vdW-DF2, so their agreement shows little.", "thermal_terms": "An ideal gas of rigid rotors with unscaled harmonic vibrations, in one conformer. The entropy of modes under about 100 cm⁻¹ is damped by Grimme's formula. All the methods share these terms, and the spin–orbit shift.", "charges_and_bond_orders": "Intrinsic charges come from the DFT code's own form of intrinsic atomic orbitals, and bond orders are Wiberg–Mayer indices in similar orbitals.", "rates": "A channel with a saddle has transition-state theory's rate, with no tunnelling. One without is a rough ceiling, as no path was calculated: the equilibrium constant, times the rate at which its products would rejoin at every collision of hard spheres 5 Å across. That ceiling and kT/h cap every channel. A barrier to rejoining, a change of spin or the need to line up can make the real rate lower by powers of ten. Each is then slowed to 100 Pa of N2 by Lindemann and Hinshelwood's formula, with strong collisions and harmonic states. They're forward rates alone, and an error of 10 kJ/mol changes one 8-fold at 300 °C. The shared entropies' error can be tenfold too, and isn't in the spread."}, "check_against_measurements": "A check on 9 measured activation energies (of β-hydride elimination from alkyls of B, Al and Ga, and of the decay of SiH4, Si2H6 and GeH4) missed its marks, as only 5 gave a saddle in PBE0. With ωB97M-V added for such saddles, 9 of the same cases give one, and ωB97M-V is off by a mean of 10 kJ/mol (6.3%), and most on Si2H6, whose saddle lies under its products. Its changes between like molecules are 83% off, and too few are clear for a verdict. On 36 measured main-group bond enthalpies (nearly all to H, halogens or alkyls, and none of them to Ga or In), ωB97M-V is off by a mean of 10 kJ/mol (3.1%), and passes the marks that were set beforehand. Against 5 measured rates of silanes' and aluminium alkyls' eliminations at high pressure, the rates were off by a mean factor of 18.1 in ωB97M-V, 19.8 in PBE0-D3(BJ) and 86.0 in r²SCAN-D4. As free-energy barriers, in ωB97M-V, 8 differences between them of over 0.2 eV (0.68 on average) were 29% off, and 100% had the right sign. So ωB97M-V missed our pass mark (tenfold, with differences under 50% off and 85% right in sign). No transition metal's rate was checked, nor the slowing at low pressure.", "searched": {"starts_of_the_molecule": 36, "channels_ranked_by_the_learned_potential": 32, "saddles_sought": 6, "saddles_that_it_found": 5}, "channels": [{"reaction": "Al(C2H5)2(EtCp) → AlH(C2H5)(EtCp) + C2H4", "how": "H moves from C to Al through a ring of 4 atoms, and the bond between that Al and C breaks", "products_less_the_molecule": {"enthalpy_at_298_K_kJ_per_mol": {"ωB97M-V": 115.8, "PBE0-D3(BJ)": 127.8, "r²SCAN-D4": 120.1, "ωB97M(2)": 115.1, "CCSD(T)": 110.6}, "agreement": "They agree on its sign, and span 17 kJ/mol, or 15% of ωB97M-V's.", "the_same_in_plane_waves": {"rev-vdW-DF2": 106.7, "r²SCAN+rVV10": 121.4, "optB88-vdW": 106.4, "RPBE": 80.3}, "PBE0-D3(BJ)_entropy_at_298_K_and_1_bar_J_per_mol_K": 159}, "saddle": {"notes": "It's the lowest of 40 tries with the learned potential, refined in PBE0-D3(BJ). Only the potential's own saddle, which lies close by, was followed downhill to both sides.", "over_the_molecule": {"enthalpy_at_298_K_kJ_per_mol": {"ωB97M-V": 165.4, "PBE0-D3(BJ)": 156.8, "r²SCAN-D4": 144.1, "ωB97M(2)": 167.8, "CCSD(T)": 164.6}, "agreement": "They agree on its sign, and span 24 kJ/mol, or 14% of ωB97M-V's.", "the_same_in_plane_waves": {"rev-vdW-DF2": 134.3, "r²SCAN+rVV10": 144.7, "optB88-vdW": 132.6, "RPBE": 134.2}, "PBE0-D3(BJ)_entropy_at_298_K_and_1_bar_J_per_mol_K": -3}, "in_PBE0-D3(BJ)": {"imaginary_wavenumber_cm⁻¹": 603, "breaking": [{"bond": "C–H", "length_Å": 1.75, "PBE0_order": 0.26}, {"bond": "Al–C", "length_Å": 2.181, "PBE0_order": 0.38}], "forming": [{"bond": "Al–H", "length_Å": 1.676, "PBE0_order": 0.53}], "atoms_Å": "Al 0.000 0.000 0.000; C -1.753 -1.290 -0.135; H -1.445 -2.098 -0.785; H -2.552 -0.650 -0.485; C -1.444 -1.332 1.217; H -2.006 -0.747 1.934; H -0.919 -2.179 1.639; H -0.040 -0.374 1.633; C 1.437 -1.049 -0.833; H 1.473 -1.972 -0.239; H 2.388 -0.543 -0.640; C 1.315 -1.390 -2.313; H 0.373 -1.899 -2.537; H 2.123 -2.047 -2.650; H 1.343 -0.492 -2.931; C 3.514 2.815 0.307; H 3.403 1.932 0.940; H 3.092 3.666 0.847; H 4.581 3.001 0.176; C 2.828 2.619 -1.032; H 2.990 3.502 -1.659; H 3.306 1.791 -1.568; C 1.358 2.355 -0.942; C 0.585 2.293 0.211; H 0.912 2.494 1.221; C -0.758 1.899 -0.155; H -1.633 2.020 0.469; C -0.761 1.784 -1.587; H -1.617 1.516 -2.189; C 0.518 2.048 -2.043; H 0.847 1.973 -3.070"}}, "forward_rate_at_300_°C": {"log10_per_s_in_100_Pa_of_N2": {"ωB97M-V": -2.2, "PBE0-D3(BJ)": -1.4, "r²SCAN-D4": -0.2, "ωB97M(2)": -2.4, "CCSD(T)": -2.1}, "in_ωB97M-V": {"at_high_pressure": {"log10_per_s": -2.2, "Arrhenius_energy_kJ_per_mol": 170, "log10_of_the_prefactor_per_s": 13.4}, "log10_of_the_share_of_10_Pa_of_this_reactant_that_this_step_alone_would_split_at_equilibrium": 0.0}}}, {"reaction": "Al(C2H5)2(EtCp) → Al(C2H5)2(CH3) + cyclo[C(CH2)CHCHCHCH]", "how": "C moves from C to Al, in a form in which a ligand has partly or wholly let go of the metal", "products_less_the_molecule": {"enthalpy_at_298_K_kJ_per_mol": {"ωB97M-V": 164.5, "PBE0-D3(BJ)": 172.3, "r²SCAN-D4": 159.5, "ωB97M(2)": 159.9, "CCSD(T)": 148.4}, "agreement": "They agree on its sign, and span 24 kJ/mol, or 15% of ωB97M-V's.", "the_same_in_plane_waves": {"rev-vdW-DF2": 143.3, "r²SCAN+rVV10": 163.8, "optB88-vdW": 137.1, "RPBE": 86.2}, "PBE0-D3(BJ)_entropy_at_298_K_and_1_bar_J_per_mol_K": 203}, "saddle": {"notes": "It's the lowest of 32 tries with the learned potential, refined in PBE0-D3(BJ). Only the potential's own saddle, which lies close by, was followed downhill to both sides. At the saddle these bonds of the molecule are already open: Al–C (3.61 Å), Al–C (3.34 Å). So it may join an isomer of the molecule to a complex of the products. The opening's own barrier wasn't calculated, which makes the rate a ceiling for this route, and another molecule's saddle may be of another kind.", "over_the_molecule": {"enthalpy_at_298_K_kJ_per_mol": {"ωB97M-V": 202.7, "PBE0-D3(BJ)": 190.0, "r²SCAN-D4": 169.3, "ωB97M(2)": 200.9, "CCSD(T)": 193.2}, "agreement": "They agree on its sign, and span 33 kJ/mol, or 16% of ωB97M-V's.", "the_same_in_plane_waves": {"rev-vdW-DF2": 159.8, "r²SCAN+rVV10": 170.2, "optB88-vdW": 154.5, "RPBE": 162.3}, "PBE0-D3(BJ)_entropy_at_298_K_and_1_bar_J_per_mol_K": -8}, "in_PBE0-D3(BJ)": {"imaginary_wavenumber_cm⁻¹": 374, "breaking": [{"bond": "C–C", "length_Å": 2.179, "PBE0_order": 0.39}, {"bond": "Al–C", "length_Å": 2.211, "PBE0_order": 0.19}], "forming": [{"bond": "Al–C", "length_Å": 2.139, "PBE0_order": 0.39}], "atoms_Å": "Al 0.000 0.000 0.000; C -1.317 -0.614 1.318; H -1.314 -1.710 1.256; H -2.295 -0.298 0.938; C -1.157 -0.180 2.770; H -1.187 0.908 2.868; H -1.948 -0.581 3.411; H -0.206 -0.514 3.195; C 0.710 -1.128 -1.453; H -0.124 -1.452 -2.085; H 1.073 -2.045 -0.969; C 1.825 -0.548 -2.320; H 1.495 0.336 -2.874; H 2.194 -1.261 -3.063; H 2.687 -0.244 -1.719; C 1.741 0.555 1.112; H 1.827 -0.540 1.197; H 1.496 0.959 2.091; H 2.709 0.912 0.775; C 0.875 2.109 -0.148; H 1.236 2.757 0.638; H 1.569 1.943 -0.963; C -0.504 2.110 -0.428; C -1.552 2.573 0.438; H -1.399 3.019 1.410; C -2.748 2.331 -0.182; H -3.725 2.573 0.212; C -2.502 1.692 -1.435; H -3.259 1.400 -2.148; C -1.147 1.542 -1.602; H -0.637 1.181 -2.483"}}, "ceiling_on_the_forward_rate_at_300_°C": {"log10_per_s_in_100_Pa_of_N2": {"ωB97M-V": -5.6, "PBE0-D3(BJ)": -4.5, "r²SCAN-D4": -2.6, "ωB97M(2)": -5.4, "CCSD(T)": -4.7}, "in_ωB97M-V": {"at_high_pressure": {"log10_per_s": -5.6, "Arrhenius_energy_kJ_per_mol": 211, "log10_of_the_prefactor_per_s": 13.6}, "log10_of_the_share_of_10_Pa_of_this_reactant_that_this_step_alone_would_split_at_equilibrium": -0.3}}}, {"reaction": "Al(C2H5)2(EtCp) → Al(C2H5)(EtCp) + C2H5", "how": "a ligand leaves the metal", "products_less_the_molecule": {"enthalpy_at_298_K_kJ_per_mol": {"ωB97M-V": 310.7, "PBE0-D3(BJ)": 285.8, "r²SCAN-D4": 271.5, "ωB97M(2)": 306.6, "CCSD(T)": 300.9}, "agreement": "They agree on its sign, and span 39 kJ/mol, or 13% of ωB97M-V's.", "the_same_in_plane_waves": {"rev-vdW-DF2": 277.6, "r²SCAN+rVV10": 271.8, "optB88-vdW": 278.4, "RPBE": 236.6}, "PBE0-D3(BJ)_entropy_at_298_K_and_1_bar_J_per_mol_K": 200}, "ceiling_on_the_forward_rate_at_300_°C": {"log10_per_s_in_100_Pa_of_N2": {"ωB97M-V": -7.9, "PBE0-D3(BJ)": -5.6, "r²SCAN-D4": -4.3, "ωB97M(2)": -7.5, "CCSD(T)": -7.0}, "in_ωB97M-V": {"at_high_pressure": {"log10_per_s": -7.9, "Arrhenius_energy_kJ_per_mol": 310, "log10_of_the_prefactor_per_s": 20.4}, "log10_of_the_share_of_10_Pa_of_this_reactant_that_this_step_alone_would_split_at_equilibrium": -6.9}}}, {"reaction": "Al(C2H5)2(EtCp) → Al(cyclo[C(CH2CH2)CHCHCHCH])(C2H5) + C2H6", "how": "H moves from C to C through a ring of 6 atoms, and the bond between that C and Al breaks", "products_less_the_molecule": {"enthalpy_at_298_K_kJ_per_mol": {"ωB97M-V": 55.3, "PBE0-D3(BJ)": 55.3, "r²SCAN-D4": 54.8, "ωB97M(2)": 52.9, "CCSD(T)": 53.3}, "agreement": "They agree on its sign, and span 2 kJ/mol, or 4% of ωB97M-V's.", "the_same_in_plane_waves": {"rev-vdW-DF2": 46.5, "r²SCAN+rVV10": 54.7, "optB88-vdW": 50.9, "RPBE": 17.5}, "PBE0-D3(BJ)_entropy_at_298_K_and_1_bar_J_per_mol_K": 138}, "saddle": {"notes": "It's the lowest of 24 tries with the learned potential, refined in PBE0-D3(BJ). Only the potential's own saddle, which lies close by, was followed downhill to both sides.", "over_the_molecule": {"enthalpy_at_298_K_kJ_per_mol": {"ωB97M-V": 209.3, "PBE0-D3(BJ)": 188.7, "r²SCAN-D4": 184.0, "ωB97M(2)": 210.6, "CCSD(T)": 207.7}, "agreement": "They agree on its sign, and span 27 kJ/mol, or 13% of ωB97M-V's.", "the_same_in_plane_waves": {"rev-vdW-DF2": 176.3, "r²SCAN+rVV10": 183.4, "optB88-vdW": 181.5, "RPBE": 180.3}, "PBE0-D3(BJ)_entropy_at_298_K_and_1_bar_J_per_mol_K": -14}, "in_PBE0-D3(BJ)": {"imaginary_wavenumber_cm⁻¹": 1452, "breaking": [{"bond": "C–H", "length_Å": 1.525, "PBE0_order": 0.33}, {"bond": "Al–C", "length_Å": 2.182, "PBE0_order": 0.34}], "forming": [{"bond": "C–H", "length_Å": 1.434, "PBE0_order": 0.37}], "atoms_Å": "Al 0.000 0.000 0.000; C -1.061 -1.037 1.264; H -0.496 -1.964 1.426; H -1.988 -1.343 0.768; C -1.379 -0.384 2.606; H -2.004 0.500 2.477; H -1.907 -1.067 3.278; H -0.472 -0.061 3.125; C 1.179 -1.437 -1.142; H 0.207 -1.758 -1.545; H 1.537 -2.284 -0.549; C 2.125 -1.114 -2.290; H 1.729 -0.316 -2.920; H 2.308 -1.977 -2.934; H 3.097 -0.775 -1.919; C 1.906 0.801 0.645; H 1.591 -0.396 -0.245; H 1.657 0.813 1.713; H 2.962 0.518 0.584; C 1.597 2.165 0.002; H 1.850 3.004 0.655; H 2.176 2.290 -0.916; C 0.126 2.164 -0.317; C -0.934 2.504 0.525; H -0.828 2.981 1.490; C -2.148 2.073 -0.059; H -3.129 2.186 0.380; C -1.865 1.426 -1.249; H -2.580 0.986 -1.929; C -0.444 1.424 -1.431; H 0.073 1.227 -2.361"}}, "forward_rate_at_300_°C": {"log10_per_s_in_100_Pa_of_N2": {"ωB97M-V": -6.7, "PBE0-D3(BJ)": -4.8, "r²SCAN-D4": -4.4, "ωB97M(2)": -6.8, "CCSD(T)": -6.5}, "in_ωB97M-V": {"at_high_pressure": {"log10_per_s": -6.7, "Arrhenius_energy_kJ_per_mol": 214, "log10_of_the_prefactor_per_s": 12.8}, "log10_of_the_share_of_10_Pa_of_this_reactant_that_this_step_alone_would_split_at_equilibrium": 0.0}}}, {"reaction": "Al(C2H5)2(EtCp) → Al(cyclo[C(CH2)CHCHCHCH])(C2H5)2 + CH3", "how": "a covalent bond breaks", "products_less_the_molecule": {"enthalpy_at_298_K_kJ_per_mol": {"ωB97M-V": 322.7, "PBE0-D3(BJ)": 307.4, "r²SCAN-D4": 278.7, "ωB97M(2)": 325.9, "CCSD(T)": 316.0}, "agreement": "They agree on its sign, and span 47 kJ/mol, or 15% of ωB97M-V's.", "the_same_in_plane_waves": {"rev-vdW-DF2": 293.0, "r²SCAN+rVV10": 280.8, "optB88-vdW": 284.3, "RPBE": 254.5}, "PBE0-D3(BJ)_entropy_at_298_K_and_1_bar_J_per_mol_K": 171}, "ceiling_on_the_forward_rate_at_300_°C": {"log10_per_s_in_100_Pa_of_N2": {"ωB97M-V": -10.3, "PBE0-D3(BJ)": -8.9, "r²SCAN-D4": -6.2, "ωB97M(2)": -10.5, "CCSD(T)": -9.6}, "in_ωB97M-V": {"at_high_pressure": {"log10_per_s": -10.3, "Arrhenius_energy_kJ_per_mol": 326, "log10_of_the_prefactor_per_s": 19.4}, "log10_of_the_share_of_10_Pa_of_this_reactant_that_this_step_alone_would_split_at_equilibrium": -8.1}}}, {"reaction": "Al(C2H5)2(EtCp) → Al(C2H5)2 + EtCp", "how": "a ligand leaves the metal", "products_less_the_molecule": {"enthalpy_at_298_K_kJ_per_mol": {"ωB97M-V": 345.7, "PBE0-D3(BJ)": 322.0, "r²SCAN-D4": 312.6, "ωB97M(2)": 341.2, "CCSD(T)": 333.2}, "agreement": "They agree on its sign, and span 33 kJ/mol, or 10% of ωB97M-V's.", "the_same_in_plane_waves": {"rev-vdW-DF2": 305.3, "r²SCAN+rVV10": 315.6, "optB88-vdW": 303.2, "RPBE": 248.6}, "PBE0-D3(BJ)_entropy_at_298_K_and_1_bar_J_per_mol_K": 211}, "ceiling_on_the_forward_rate_at_300_°C": {"log10_per_s_in_100_Pa_of_N2": {"ωB97M-V": -10.6, "PBE0-D3(BJ)": -8.4, "r²SCAN-D4": -7.6, "ωB97M(2)": -10.2, "CCSD(T)": -9.5}, "in_ωB97M-V": {"at_high_pressure": {"log10_per_s": -10.6, "Arrhenius_energy_kJ_per_mol": 345, "log10_of_the_prefactor_per_s": 20.9}, "log10_of_the_share_of_10_Pa_of_this_reactant_that_this_step_alone_would_split_at_equilibrium": -8.2}}}, {"reaction": "Al(C2H5)2(EtCp) → Al(EtCp) + CH3CH2CH2CH3", "how": "an elimination", "products_less_the_molecule": {"enthalpy_at_298_K_kJ_per_mol": {"ωB97M-V": 18.8, "PBE0-D3(BJ)": 22.5, "r²SCAN-D4": 34.7, "ωB97M(2)": 9.8, "CCSD(T)": 15.3}, "agreement": "They agree on its sign, and span 25 kJ/mol, or 132% of ωB97M-V's.", "the_same_in_plane_waves": {"rev-vdW-DF2": 6.7, "r²SCAN+rVV10": 34.5, "optB88-vdW": 14.5, "RPBE": -23.1}, "PBE0-D3(BJ)_entropy_at_298_K_and_1_bar_J_per_mol_K": 154}, "saddle": "In 24 tries the learned potential found no saddle that joins these, which doesn't show that there is none. It has no rate."}], "these_channels_together": {"conditions": "10 Pa of the vapour in 100 Pa of N2. In ωB97M-V at 300 °C the fastest is Al(C2H5)2(EtCp) → AlH(C2H5)(EtCp) + C2H4, which has the rate of its saddle. It's for single molecules, with no oligomer counted.", "fastest_of_them_at_300_°C": "the same in every method", "log10_of_the_forward_rate_per_s": {"100 °C": {"ωB97M-V": -10.4, "PBE0-D3(BJ)": -9.2, "r²SCAN-D4": -7.4, "ωB97M(2)": -10.8, "CCSD(T)": -10.3}, "200 °C": {"ωB97M-V": -5.4, "PBE0-D3(BJ)": -4.5, "r²SCAN-D4": -3.1, "ωB97M(2)": -5.7, "CCSD(T)": -5.3}, "300 °C": {"ωB97M-V": -2.2, "PBE0-D3(BJ)": -1.4, "r²SCAN-D4": -0.2, "ωB97M(2)": -2.4, "CCSD(T)": -2.1}, "400 °C": {"ωB97M-V": 0.2, "PBE0-D3(BJ)": 0.8, "r²SCAN-D4": 1.8, "ωB97M(2)": 0.0, "CCSD(T)": 0.2}}, "spread_across_methods_in_powers_of_ten": {"100 °C": 3.3, "200 °C": 2.6, "300 °C": 2.2, "400 °C": 1.8}, "°C_at_which_the_forward_rate_reaches_0.01_per_s": {"ωB97M-V": 305, "PBE0-D3(BJ)": 275, "r²SCAN-D4": 235, "ωB97M(2)": 315, "CCSD(T)": 305}, "°C_at_which_Al(C2H5)2(EtCp) → AlH(C2H5)(EtCp) + C2H4_alone_would_split_1%_of_10_Pa_of_its_reactant_at_equilibrium": {"ωB97M-V": 95, "PBE0-D3(BJ)": 135, "r²SCAN-D4": 110, "ωB97M(2)": 95, "CCSD(T)": 80}}, "species": [{"species": "Al(C2H5)2(EtCp)", "spin_in_ωB97M-V": "singlet", "in_PBE0-D3(BJ)": {"ligands": [{"ligand": "C2H5", "count": 2, "distances_Å": {"Al–C": [1.983]}, "summed_bond_order": 0.78, "intrinsic_charge_e": -0.38}, {"ligand": "EtCp", "count": 1, "distances_Å": {"Al–C": [2.259, 2.259, 2.269, 2.333, 2.349]}, "summed_bond_order": 1.03, "intrinsic_charge_e": -0.34}], "centre's_charge_e": {"intrinsic": 1.1, "Bader": 2.31}, "dipole_moment_D": 1.04, "highest_filled_level_eV": -5.93, "orbital_gap_eV": 5.62, "zero_point_energy_kJ_per_mol": 708.5, "entropy_at_298_K_J_per_mol_K": 510, "atoms_Å": "Al 0.000 0.000 0.000; C -0.750 -1.058 1.500; H 0.135 -1.424 2.041; H -1.179 -1.963 1.052; C -1.735 -0.452 2.489; H -2.673 -0.172 2.002; H -1.993 -1.139 3.300; H -1.338 0.455 2.954; C 1.081 -1.279 -1.060; H 0.379 -2.081 -1.326; H 1.742 -1.747 -0.317; C 1.887 -0.875 -2.284; H 1.245 -0.496 -3.082; H 2.455 -1.711 -2.704; H 2.607 -0.085 -2.055; C 3.209 1.381 0.810; H 3.093 0.333 0.524; H 2.800 1.500 1.815; H 4.277 1.599 0.859; C 2.507 2.295 -0.186; H 2.691 3.338 0.091; H 2.943 2.163 -1.179; C 1.030 2.075 -0.278; C 0.102 2.109 0.804; H 0.345 2.281 1.842; C -1.192 1.896 0.289; H -2.100 1.835 0.867; C -1.072 1.668 -1.102; H -1.883 1.465 -1.785; C 0.292 1.827 -1.447; H 0.714 1.694 -2.431"}}, {"species": "Al(C2H5)(EtCp)", "spin_in_ωB97M-V": "doublet", "in_PBE0-D3(BJ)": {"ligands": [{"ligand": "C2H5", "count": 1, "distances_Å": {"Al–C": [2.019]}, "summed_bond_order": 0.82, "intrinsic_charge_e": -0.35}, {"ligand": "EtCp", "count": 1, "distances_Å": {"Al–C": [2.263, 2.266, 2.29, 2.355, 2.395]}, "summed_bond_order": 1.14, "intrinsic_charge_e": -0.33}], "centre's_charge_e": {"intrinsic": 0.68, "Bader": 1.51}, "atoms_Å": "Al 0.000 0.000 0.000; C 0.124 -1.015 -1.741; H 0.594 -1.983 -1.530; H 0.818 -0.463 -2.381; C -1.218 -1.201 -2.440; H -1.696 -0.242 -2.657; H -1.920 -1.773 -1.828; H -1.117 -1.731 -3.392; C -1.342 -4.045 1.909; H -0.830 -3.968 2.870; H -2.390 -3.789 2.072; H -1.293 -5.084 1.580; C -0.710 -3.115 0.879; H 0.330 -3.408 0.711; H -1.221 -3.230 -0.080; C -0.761 -1.686 1.310; C 0.233 -0.995 2.049; H 1.176 -1.416 2.369; C -0.252 0.300 2.362; H 0.298 1.072 2.877; C -1.506 0.446 1.755; H -2.113 1.337 1.753; C -1.821 -0.775 1.098; H -2.730 -0.986 0.553"}}, {"species": "C2H5", "spin_in_ωB97M-V": "doublet", "in_PBE0-D3(BJ)": {"bond_lengths_Å": {"C–H": [1.08, 1.09, 1.1], "C–C": [1.48]}, "atoms_Å": "C 0.000 0.000 0.000; H -0.534 0.409 0.847; H -0.582 -0.301 -0.861; C 1.445 -0.302 0.085; H 1.968 0.394 0.744; H 1.925 -0.270 -0.895; H 1.629 -1.309 0.488"}}, {"species": "Al(C2H5)2", "spin_in_ωB97M-V": "doublet", "in_PBE0-D3(BJ)": {"ligands": [{"ligand": "C2H5", "count": 2, "distances_Å": {"Al–C": [1.984]}, "summed_bond_order": 0.85, "intrinsic_charge_e": -0.35}], "centre's_charge_e": {"intrinsic": 0.71, "Bader": 1.47}, "atoms_Å": "Al 0.000 0.000 0.000; C -1.220 0.244 1.545; H -0.840 -0.403 2.347; H -2.203 -0.171 1.297; C -1.346 1.685 2.040; H -0.376 2.104 2.318; H -1.764 2.341 1.272; H -1.996 1.764 2.917; C 1.224 1.495 -0.439; H 1.787 1.693 0.484; H 0.583 2.378 -0.569; C 2.173 1.340 -1.622; H 2.839 0.484 -1.492; H 2.802 2.222 -1.766; H 1.628 1.175 -2.554"}}, {"species": "EtCp", "spin_in_ωB97M-V": "doublet", "in_PBE0-D3(BJ)": {"bond_lengths_Å": {"C–H": [1.08, 1.09, 1.1], "C–C": [1.35, 1.39, 1.4, 1.46, 1.48, 1.52]}, "atoms_Å": "C 0.000 0.000 0.000; H -0.843 0.594 -0.357; H 0.036 -0.917 -0.590; H 0.913 0.562 -0.199; C -0.134 -0.306 1.480; H -0.119 0.625 2.061; H 0.746 -0.861 1.832; C -1.345 -1.070 1.862; C -1.663 -1.466 3.232; H -1.051 -1.243 4.094; C -2.834 -2.144 3.212; H -3.352 -2.575 4.056; C -3.292 -2.197 1.829; H -4.203 -2.675 1.494; C -2.373 -1.539 1.029; H -2.433 -1.409 -0.040"}}, {"species": "Al(cyclo[C(CH2)CHCHCHCH])(C2H5)2", "spin_in_ωB97M-V": "doublet", "in_PBE0-D3(BJ)": {"ligands": [{"ligand": "C2H5", "count": 2, "distances_Å": {"Al–C": [1.961]}, "summed_bond_order": 0.83, "intrinsic_charge_e": -0.36}, {"ligand": "cyclo[C(CH2)CHCHCHCH]", "count": 1, "distances_Å": {"Al–C": [2.175, 2.189, 2.25]}, "summed_bond_order": 0.89, "intrinsic_charge_e": -0.38}], "centre's_charge_e": {"intrinsic": 1.09, "Bader": 2.28}, "atoms_Å": "Al 0.000 0.000 0.000; C -0.557 -1.880 0.012; H -0.268 -2.322 0.972; H -1.653 -1.907 -0.010; C 0.002 -2.727 -1.132; H -0.284 -2.332 -2.111; H 1.094 -2.755 -1.108; H -0.347 -3.763 -1.091; C -1.185 1.487 -0.513; H -1.950 1.534 0.274; H -1.729 1.170 -1.411; C -0.589 2.873 -0.732; H -1.355 3.628 -0.934; H 0.098 2.886 -1.582; H -0.025 3.221 0.138; C 2.039 0.452 -0.836; H 1.814 1.482 -1.095; H 2.535 -0.141 -1.593; C 2.126 0.070 0.515; C 1.333 0.674 1.581; H 1.074 1.725 1.624; C 1.466 -0.169 2.707; H 1.049 0.025 3.684; C 2.241 -1.290 2.354; H 2.470 -2.120 3.006; C 2.624 -1.172 1.033; H 3.168 -1.898 0.448"}}, {"species": "CH3", "spin_in_ωB97M-V": "doublet", "in_PBE0-D3(BJ)": {"bond_lengths_Å": {"C–H": [1.08]}, "atoms_Å": "C 0.000 0.000 0.000; H 0.208 0.568 0.894; H -0.318 -1.029 0.076; H 0.110 0.460 -0.970"}}, {"species": "AlH(C2H5)(EtCp)", "spin_in_ωB97M-V": "singlet", "in_PBE0-D3(BJ)": {"ligands": [{"ligand": "C2H5", "count": 1, "distances_Å": {"Al–C": [1.969]}, "summed_bond_order": 0.81, "intrinsic_charge_e": -0.37}, {"ligand": "EtCp", "count": 1, "distances_Å": {"Al–C": [2.241, 2.248, 2.269, 2.304, 2.312]}, "summed_bond_order": 1.05, "intrinsic_charge_e": -0.34}, {"ligand": "H", "count": 1, "distances_Å": {"Al–H": [1.606]}, "summed_bond_order": 0.86, "intrinsic_charge_e": -0.26}], "centre's_charge_e": {"intrinsic": 0.97, "Bader": 2.29}, "atoms_Å": "Al 0.000 0.000 0.000; C -0.543 -1.796 -0.597; H -1.472 -1.631 -1.159; H 0.191 -2.064 -1.370; C -0.715 -2.946 0.384; H -0.985 -3.882 -0.113; H 0.200 -3.136 0.950; H -1.500 -2.736 1.115; C -0.600 3.814 0.727; H -1.306 3.275 0.092; H -0.473 4.813 0.309; H -1.046 3.923 1.717; C 0.731 3.087 0.793; H 1.439 3.665 1.396; H 1.163 3.030 -0.212; C 0.648 1.704 1.351; C 1.673 0.730 1.300; H 2.664 0.885 0.899; C 1.197 -0.464 1.913; H 1.748 -1.386 2.012; C -0.131 -0.251 2.294; H -0.791 -0.982 2.734; C -0.488 1.074 1.913; H -1.449 1.538 2.077; H -0.075 1.023 -1.235"}}, {"species": "C2H4", "spin_in_ωB97M-V": "singlet", "in_PBE0-D3(BJ)": {"bond_lengths_Å": {"C–H": [1.08], "C–C": [1.32]}, "atoms_Å": "C 0.000 0.000 0.000; H 0.339 -0.491 0.905; H 0.673 0.726 -0.442; C -1.177 -0.274 -0.539; H -1.516 0.216 -1.444; H -1.849 -1.000 -0.097"}}, {"species": "Al(C2H5)2(CH3)", "spin_in_ωB97M-V": "singlet", "in_PBE0-D3(BJ)": {"ligands": [{"ligand": "C2H5", "count": 2, "distances_Å": {"Al–C": [1.965]}, "summed_bond_order": 0.81, "intrinsic_charge_e": -0.38}, {"ligand": "CH3", "count": 1, "distances_Å": {"Al–C": [1.959]}, "summed_bond_order": 0.83, "intrinsic_charge_e": -0.39}], "centre's_charge_e": {"intrinsic": 1.15, "Bader": 2.28}, "atoms_Å": "Al 0.000 0.000 0.000; C -0.204 0.561 1.873; H -1.264 0.796 2.039; H -0.025 -0.317 2.508; C 0.671 1.728 2.326; H 1.735 1.503 2.208; H 0.513 1.988 3.377; H 0.477 2.629 1.740; C 1.278 0.940 -1.163; H 2.272 0.861 -0.702; H 1.052 2.013 -1.116; C 1.334 0.474 -2.617; H 2.062 1.035 -3.210; H 0.366 0.583 -3.112; H 1.604 -0.582 -2.691; C -1.059 -1.478 -0.728; H -0.419 -2.215 -1.224; H -1.653 -2.003 0.023; H -1.749 -1.114 -1.496"}}, {"species": "cyclo[C(CH2)CHCHCHCH]", "spin_in_ωB97M-V": "singlet", "in_PBE0-D3(BJ)": {"bond_lengths_Å": {"C–H": [1.08], "C–C": [1.34, 1.35, 1.47]}, "atoms_Å": "C 0.000 0.000 0.000; H 0.631 -0.708 0.524; H 0.177 0.136 -1.060; C -0.958 0.679 0.636; C -1.875 1.660 0.051; H -1.878 1.952 -0.988; C -2.681 2.106 1.033; H -3.470 2.838 0.933; C -2.323 1.437 2.288; H -2.811 1.609 3.237; C -1.302 0.590 2.058; H -0.804 -0.052 2.769"}}, {"species": "Al(cyclo[C(CH2CH2)CHCHCHCH])(C2H5)", "spin_in_ωB97M-V": "singlet", "in_PBE0-D3(BJ)": {"ligands": [{"ligand": "cyclo[C(CH2CH2)CHCHCHCH]", "count": 1, "distances_Å": {"Al–C": [1.997, 2.141, 2.225, 2.226, 2.464, 2.465]}, "summed_bond_order": 1.75, "intrinsic_charge_e": -0.79}, {"ligand": "C2H5", "count": 1, "distances_Å": {"Al–C": [1.961]}, "summed_bond_order": 0.83, "intrinsic_charge_e": -0.34}], "centre's_charge_e": {"intrinsic": 1.14, "Bader": 2.29}, "atoms_Å": "Al 0.000 0.000 0.000; C -0.251 -1.521 -1.270; H 0.025 -1.331 -2.311; H 0.219 -2.468 -0.992; C -1.802 -1.560 -1.077; H -2.136 -2.522 -0.684; H -2.331 -1.390 -2.017; C -2.089 -0.457 -0.097; C -1.737 -0.551 1.277; H -1.684 -1.468 1.845; C -1.520 0.763 1.783; H -1.264 1.014 2.801; C -1.668 1.661 0.729; H -1.549 2.732 0.783; C -1.979 0.916 -0.445; H -2.143 1.323 -1.433; C 1.690 0.863 0.493; H 2.364 0.043 0.771; H 2.105 1.251 -0.446; C 1.709 1.946 1.563; H 1.345 1.569 2.521; H 1.067 2.788 1.293; H 2.714 2.343 1.729"}}, {"species": "C2H6", "spin_in_ωB97M-V": "singlet", "in_PBE0-D3(BJ)": {"bond_lengths_Å": {"C–H": [1.09], "C–C": [1.52]}, "atoms_Å": "C 0.000 0.000 0.000; H -0.835 0.075 -0.699; H 0.750 -0.650 -0.455; H 0.440 0.995 0.092; C -0.451 -0.534 1.348; H -0.893 -1.528 1.256; H -1.201 0.117 1.803; H 0.384 -0.609 2.047"}}, {"species": "Al(EtCp)", "spin_in_ωB97M-V": "singlet", "in_PBE0-D3(BJ)": {"ligands": [{"ligand": "EtCp", "count": 1, "distances_Å": {"Al–C": [2.33, 2.33, 2.331, 2.331, 2.348]}, "summed_bond_order": 1.25, "intrinsic_charge_e": -0.29}], "centre's_charge_e": {"intrinsic": 0.29, "Bader": 0.79}, "atoms_Å": "Al 0.000 0.000 0.000; C -3.930 2.666 0.421; H -4.833 2.788 -0.180; H -4.228 2.347 1.421; H -3.448 3.641 0.514; C -2.984 1.651 -0.214; H -3.496 0.691 -0.322; H -2.722 1.977 -1.224; C -1.738 1.464 0.590; C -1.552 0.548 1.651; H -2.276 -0.182 1.981; C -0.261 0.740 2.193; H 0.178 0.177 3.002; C 0.363 1.774 1.466; H 1.365 2.143 1.619; C -0.545 2.215 0.477; H -0.360 2.991 -0.252"}}, {"species": "CH3CH2CH2CH3", "spin_in_ωB97M-V": "singlet", "in_PBE0-D3(BJ)": {"bond_lengths_Å": {"C–H": [1.09, 1.1], "C–C": [1.52]}, "atoms_Å": "C 0.000 0.000 0.000; H -0.063 -0.921 0.585; H -0.986 0.469 0.013; H 0.693 0.669 0.517; C 0.469 -0.283 -1.416; H -0.256 -0.929 -1.923; H 0.494 0.649 -1.991; C 1.840 -0.938 -1.469; H 2.565 -0.292 -0.962; H 1.814 -1.870 -0.895; C 2.308 -1.221 -2.885; H 1.616 -1.890 -3.402; H 3.294 -1.690 -2.898; H 2.372 -0.300 -3.470"}}], "relaxed_again_in_plane_waves": {"method": "From the same search, relaxed in rev-vdW-DF2 with the spin held, and with vibrations by finite differences. Its entropy is harmonic, at 1 bar, with softer modes raised to 50 cm⁻¹.", "species": [{"species": "Al(C2H5)2(EtCp)", "in_rev-vdW-DF2": {"spin": "singlet", "entropy_at_298_K_J_per_mol_K": 541, "wavenumbers_cm⁻¹_(imaginary_as_negative)": "22 28 48 52 74 99 114 122 141 201 220 224 230 240 293 327 388 414 537 560 580 602 617 638 668 734 761 772 785 837 865 890 900 908 931 939 966 977 990 996 1031 1047 1053 1057 1176 1182 1198 1212 1214 1216 1250 1302 1349 1356 1364 1365 1366 1395 1401 1424 1437 1447 1448 1449 1453 1459 1460 1482 2895 2915 2916 2921 2922 2923 2939 2964 2972 2972 2973 2984 2993 3006 3009 3104 3111 3118 3133"}}]}, "run_times": ["search over shapes, conformers and spins, with the learned potential OrbMol-v2, 3 runs (25 to 31 atoms): 131 to 178 s each on 16 vCPUs (AMD EPYC, Intel Xeon).", "rev-vdW-DF2 relaxations and vibrations in plane waves, in the DFT code (31 atoms): 2,085 s on 16 vCPUs (AMD EPYC).", "single points in four functionals in plane waves, in the DFT code, 8 runs (23 to 31 atoms): 79 to 265 s each on 16 vCPUs (AMD EPYC).", "PBE0-D3(BJ) relaxations and vibrations, in the DFT code, 2 runs (27 to 31 atoms): 140 to 1,554 s each on 16 vCPUs (AMD EPYC, Intel Xeon).", "single points in four functionals, with PBE0's charges and bond orders, in the DFT code, 5 runs (27 to 31 atoms): 90 to 176 s each on 16 vCPUs (AMD EPYC).", "survey of the ways to fall apart, with the learned potential OrbMol-v2 (31 atoms): 156 s on 16 vCPUs (AMD EPYC).", "CCSD(T) in a triple-zeta basis, and MP2 in a quadruple-zeta one, in the DFT code, 2 runs (31 atoms): 43 s each on one H200.", "search over shapes, conformers and spins, with the learned potential OrbMol-v2, 12 runs (4 to 24 atoms): 13 to 208 s each on 4 vCPUs (AMD EPYC, Intel Xeon).", "PBE0-D3(BJ) relaxations and vibrations, in the DFT code, 6 runs (16 to 25 atoms): 66 to 595 s each on 8 vCPUs (AMD EPYC).", "single points in four functionals, with PBE0's charges and bond orders, in the DFT code, 6 runs (16 to 25 atoms): 60 to 148 s each on 8 vCPUs (AMD EPYC).", "CCSD(T) in a triple-zeta basis, and MP2 in a quadruple-zeta one, in the DFT code, 4 runs (24 to 31 atoms): 53 to 110 s each on one H100.", "single points in four functionals in plane waves, in the DFT code, 11 runs (4 to 24 atoms): 52 to 306 s each on 8 vCPUs (AMD EPYC).", "PBE0-D3(BJ) relaxations and vibrations, in the DFT code, 7 runs (4 to 15 atoms): 8 to 181 s each on 4 vCPUs (AMD EPYC).", "single points in four functionals, with PBE0's charges and bond orders, in the DFT code, 7 runs (4 to 15 atoms): 8 to 95 s each on 4 vCPUs (AMD EPYC).", "CCSD(T) in a triple-zeta basis, and MP2 in a quadruple-zeta one, in the DFT code, 4 runs (4 to 8 atoms): 4 to 9 s each on 4 vCPUs (AMD EPYC).", "CCSD(T) in a triple-zeta basis, and MP2 in a quadruple-zeta one, in the DFT code, 6 runs (12 to 19 atoms): 16 to 427 s each on 16 vCPUs (AMD EPYC).", "search for a saddle point, with the learned potential OrbMol-v2, 6 runs (31 atoms): 342 to 1,460 s each on 16 vCPUs (AMD EPYC, Intel Xeon).", "CCSD(T) in a triple-zeta basis, and MP2 in a quadruple-zeta one, in the DFT code, 2 runs (23 to 25 atoms): 421 to 562 s each on 32 vCPUs (AMD EPYC).", "single points in four functionals in plane waves, in the DFT code, in which at least one calculation stopped for want of memory, 2 runs (23 to 25 atoms): 120 to 129 s each on 8 vCPUs (AMD EPYC).", "PBE0-D3(BJ) saddle search and vibrations, in the DFT code, 3 runs (31 atoms): 135 to 145 s each on 16 vCPUs (AMD EPYC)."]}